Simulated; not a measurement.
{"formula": "C6H6CdCl2N4", "space_group": "P2_1/c", "property": "effective masses", "method": {"name": "r²SCAN+rVV10 without spin–orbit coupling or phonons, as the bare bands' conductivity masses, averaged over each edge's carriers at 300 K", "program": "The DFT code and BoltzTraP2 26.3.1"}, "notes": ["A carrier's mass is the harmonic mean over directions.", "The distance to the next band is the least at one k-point, among the states within 0.1 eV of the edge.", "A density-of-states mass gives the effective density of states at 300 K, and can lie under the conductivity mass where a band isn't parabolic.", "Spin–orbit coupling splits a degenerate valence top, and can make the holes' density-of-states mass lighter.", "Values are capped at 50 mₑ. A heavier mass is only rough, and the interpolation's noise can make it far too light.", "Coordinates of k are in the reciprocal axes of the conventional cell.", "The remaining notes are on the crystal's structure and ground state.", "The gap in r²SCAN+rVV10 is typically 20 to 30% too narrow, by our tests."], "caution": "Some of these results are doubtful; see the notes after them.", "values": {"electron_mass_mₑ": 28, "electron_masses_by_direction_mₑ": {"at 3° from [10−1]": 15, "at 27° from the normal to the ab plane": 43, "along b": "over 50"}, "electron_density_of_states_mass_mₑ": 17, "effective_density_of_conduction_states_at_300_K_per_cm3": 1.7e+21, "conduction_bottom_at": "near k = (0.3, 0, 0.27)", "distance_to_the_next_conduction_band_eV": 0.0, "hole_mass_mₑ": 23, "hole_masses_by_direction_mₑ": {"at 3° from a": 10, "at 3° from the normal to the ab plane": 34, "along b": "over 50"}, "hole_density_of_states_mass_mₑ": 18, "effective_density_of_valence_states_at_300_K_per_cm3": 1.9e+21, "valence_top_at": "zone-boundary point k = (0.5, 0, −0.5)", "distance_to_the_next_valence_band_eV": 0.0}, "structure": {"cell": {"a": 14.754, "b": 8.771, "c": 6.994, "beta": 97.07}, "sites": [["Cd", "4e", 0.2347, 0.1466, 0.0898], ["C", "4e", 0.0821, 0.6464, 0.4296], ["C", "4e", 0.0851, 0.6977, 0.9384], ["C", "4e", 0.2136, 0.7068, 0.5813], ["C", "4e", 0.3029, 0.6833, 0.6842], ["C", "4e", 0.4215, 0.5578, 0.8094], ["C", "4e", 0.4413, 0.7095, 0.8376], ["N", "4e", 0.1624, 0.5881, 0.5173], ["N", "4e", 0.1689, 0.6614, 0.0342], ["N", "4e", 0.3353, 0.5427, 0.7152], ["N", "4e", 0.3652, 0.7128, 0.258], ["H", "4e", 0.0274, 0.575, 0.3645], ["H", "4e", 0.0364, 0.6117, 0.8864], ["H", "4e", 0.1914, 0.5528, 0.0592], ["H", "4e", 0.3571, 0.5966, 0.257], ["H", "4e", 0.4631, 0.0405, 0.3508], ["H", "4e", 0.5011, 0.7327, 0.4063], ["Cl", "4e", 0.1301, 0.178, 0.373], ["Cl", "4e", 0.3345, 0.1417, 0.7807]], "relaxed_in": "r²SCAN+rVV10", "starting_structure": "a measured one from the Crystallography Open Database"}, "ground_state": {"method": "r²SCAN+rVV10", "program": "dft", "energy_above_hull_meV_per_atom": 156, "magnetic_order": "none"}, "notes_on_the_results": {"notes": ["Electrons, whose edge lies at a point near k = (0.3, 0, 0.27): 15.4 mₑ at 3° from [10−1], 43.4 at 27° from the normal to the ab plane and 52 along b, with a harmonic mean of 28.0. Their density-of-states mass, with all bands and valleys, is 16.5 mₑ. At the edge's own wavevector, the next band lies 0.06 eV higher. Among the states within 0.1 eV of the edge, that vertical distance falls to zero.", "Holes, whose edge lies at the zone-boundary point k = (0.5, 0, −0.5): 10.1 mₑ at 3° from a, 33.5 at 3° from the normal to the ab plane and 240 along b, with a harmonic mean of 22.6. Their density-of-states mass, with all bands and valleys, is 18.0 mₑ. Two bands meet at the edge, to within 5 meV."], "on_the_method": {"known_error": "We have no test on bands as narrow as its electrons' and holes', whose masses depend strongly on the functional, and whose real carriers often hop as small polarons."}}, "run_times": {"this_property": ["r²SCAN+rVV10 single point with band energies, 5 runs (76 atoms, 12 k-points): from 9 s (bands at 2 k-points) to 1.9 min (bands at 320 k-points) on 16 vCPUs (AMD EPYC), summing to 5.7 min.", "BoltzTraP2, band interpolation and Boltzmann transport (76 atoms, 8 bands, 124 irreducible k-points): 3 s on 4 vCPUs (AMD EPYC).", "Together these used 91 vCPU-minutes."]}}